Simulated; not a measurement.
{"formula": "Ca2Au3Zn5", "space_group": "P-4m2", "property": "orbital make-up of the electronic states", "method": {"name": "r²SCAN, with Löwdin's projections of the states", "program": "our DFT code", "known_error": "In our tests on 61 crystals, our DFT code and VASP agreed within 0.05 eV on a centre and 1 point on a share nine times in ten, but another choice of orbitals often changes a share by 10 to 60% of itself, and typically moves a centre by 0.1 eV, or by 0.3 for an early metal's d and 0.7 for a metal's p."}, "notes": ["Our DFT code projects the states on free atoms' orbitals, made orthogonal by Löwdin's method, and our own script averages over energy, so counts and shares are approximate.", "A shell's centre is the mean energy of the middle 80% of its filled states, over all its element's atoms, and its marks are the means around their 10% and 90% points. Its count includes its share of the bonds, so a formally empty shell has one too.", "In our tests against measurement (in arXiv:1505.05245 and arXiv:2007.11150), r²SCAN put the d states of Zn and Cd 1.6 to 3.2 eV too high.", "Energies are from the Fermi level, and states are counted down to −12 eV, or −17 for Zn 3d. A shell may have gaps between its marks, so its centre is a mean and needn't be a level. Weight in a distant band can pull a mark far out, and the centre too.", "Densities of states are of both spins, and are converged to about 5%, except beside narrow peaks and in dips. Those at the Fermi level are averaged over about 0.1 eV, so beside a steep edge they take in its tail.", "The empty d shell of Ca is projected on for the shares, and not for the counts.", "The d shell of Ca is wide enough to take in part of the neighbours' states, so its weight at the Fermi level can be too high.", "These states are calculated without spin–orbit coupling, which would split Au 5d."], "caution": "Some of these results are doubtful; see the notes after them.", "structure": {"cell": {"a": 4.026, "c": 11.996}, "sites": [["Ca", "2g", 0, 0.5, 0.2575], ["Au", "1a", 0, 0, 0], ["Au", "2g", 0, 0.5, 0.8413], ["Zn", "1b", 0.5, 0.5, 0], ["Zn", "1c", 0.5, 0.5, 0.5], ["Zn", "1d", 0, 0, 0.5], ["Zn", "2g", 0, 0.5, 0.6301]], "relaxed_in": "r²SCAN", "starting_structure": "a calculated one from the Alexandria database"}, "values": {"filled_shells": {"Au 5d": {"electrons_per_atom": 9.8, "centre_eV": -4.83, "lower_mark_eV": -6.2, "upper_mark_eV": -3.3}, "Zn 3d": {"electrons_per_atom": 10.0, "centre_eV": -7.5, "lower_mark_eV": -7.9, "upper_mark_eV": -6.9}}, "states_at_the_fermi_level_per_eV_per_atom": 0.37, "mean_states_per_eV_per_atom_in_ranges_from_the_fermi_level": {"−1.5 to 0 eV": 0.34, "−0.3 to 0 eV": 0.34, "0 to 0.3 eV": 0.4, "0 to 1.5 eV": 0.39}, "shares_at_the_fermi_level_percent": {"Ca 3d": 26, "Au 5d": 4, "Zn 3d": 1, "the rest": 69}, "states_at_the_fermi_level_per_eV_per_atom_of_its_element": {"Ca 3d": 0.48, "Au 5d": 0.054, "Zn 3d": 0.006}}, "ground_state": {"method": "r²SCAN", "program": "our DFT code", "energy_above_hull_meV_per_atom": 93, "magnetic_order": "none"}, "notes_on_the_results": {"notes": ["Within 1.5 eV of the Fermi level the density of states, per eV and atom and averaged over about 0.1 eV, is highest (0.43) at +0.70 eV. Within 1.5 eV of the Fermi level it is lowest (0.27) at the lower end of that range.", "The rest of the states lies in shells that aren't named, such as most elements' outer s, or in no orbital, as between the atoms. At the Fermi level it is so large that the named shells are a poor description. Most metals' empty p shells aren't projected on, so their neighbours' counts and shares take in part of that weight."]}, "run_times": {"this_property": ["Our DFT code, r²SCAN single point with density of states, 2 runs (10 atoms, 243 k-points, 1,536-point k-mesh for the density of states): 36 to 45 s each on 16 vCPUs (Intel Xeon).", "Of these, the runs added for the analysis of the shells (methods run: r²SCAN) used 9.6 vCPU-minutes.", "Of these, the runs added for the analysis of the Fermi level (methods run: r²SCAN) used 12 vCPU-minutes.", "A calculation may also rest on runs that weren't added for it."]}}